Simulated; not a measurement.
{"formula": "Be2C", "space_group": "Fm-3m", "property": "point defect", "of": {"defect": "interstitial H"}, "method": {"name": "r²SCAN supercell at one k-point, searched from several starting structures in PBEsol, corrected for its size, and set against HSE06's band edges", "program": "VASP 6.6.1, with our DFT code for the band edges and the permittivity, and pydefect 0.10.1 for the correction", "known_error": "Hydrogen's levels were 0.07 eV from measured ones on average in eight semiconductors; formation energies were 0.5 eV off for Schottky and Frenkel pairs, nearly all in halides, and a like calculation of neutral oxygen vacancies was 0.8 eV off."}, "notes": ["Charges from +1 to −1 were calculated, in a supercell of 108 atoms whose images lie 9.7 Å apart. There, at one mean-value k-point, away from Γ, VASP relaxed nine defect structures with PBEsol, and then, with r²SCAN, the best at each charge that the defect held. A relaxation stops, often at its first step in the second functional, once it is predicted to gain under 4 meV more in the first or 8 meV in the second, and that gain is counted. One that runs out of steps may have up to 50 meV left. The size correction (after Kumagai and Oba) uses a static permittivity of 14.5.", "Aligned by the mean electrostatic potential, HSE06's valence-band top lies 0.45 eV below r²SCAN's, and its conduction-band bottom 0.06 eV below r²SCAN's, whose gap is 1.52 eV with the supercell's settings. Unless it is said below, a deep level stays put while those edges move, so its depth changes by that edge's shift.", "H₂ is taken as no richer than at 1000 K and 1 bar, and all else is at 0 K.", "Only the nearest neighbours are listed, so longer bonds may be left out.", "The remaining notes are on the crystal's structure and ground state.", "The gap in r²SCAN is typically 20 to 30% too narrow, by our tests."], "values": {"host_band_gap_eV": 1.91, "stable_charges": [1, -1], "transition_levels": [{"charges": "+1/-1", "above_valence_band_eV": 1.51, "below_conduction_band_eV": 0.4}], "formation_energy_with_fermi_level_at_valence_band_top_eV": {"+1": 2.16, "-1": 5.18}, "formation_energy_with_fermi_level_in_mid_gap_eV": 3.12, "growth_for_these_energies": {"favours_the_defect": "most", "chemical_potentials_from_elements_at_0_K_eV": {"H": -0.71}, "in_equilibrium_with": ["H₂ gas at 1000 K and 1 bar"]}}, "structure": {"cell": {"a": 4.321}, "sites": [["Be", "8c", 0.25, 0.25, 0.25], ["C", "4a", 0, 0, 0]], "relaxed_in": "r²SCAN", "starting_structure": "a measured one from the Crystallography Open Database"}, "ground_state": {"method": "r²SCAN", "program": "our DFT code", "energy_above_hull_meV_per_atom": 0, "magnetic_order": "none"}, "notes_on_the_results": {"notes": ["The level (+1/−1) takes more than one electron at once (negative U), and there the charge 0 lies 0.38 eV higher by a hydrogen-like estimate.", "At a charge of +1, it has 1 C at 1.08 Å. At a charge of −1, it has 8 Be at 1.83 Å."]}, "run_times": {"this_property": ["Our DFT code, r²SCAN single point (3 atoms, 432 k-points): 4 s on 4 vCPUs (AMD EPYC).", "Our DFT code, HSE06 single point with band energies (3 atoms, 432 k-points, bands at 1 k-point): 5 s on 16 vCPUs (AMD EPYC).", "Our DFT code, r²SCAN single point with band energies (3 atoms, 10×10×10 k-mesh, bands at 4 k-points): 4 s on 4 vCPUs (AMD EPYC).", "Our DFT code, r²SCAN DFPT Γ-point phonons, permittivity and Born charges with their ground state (3 atoms, 432 k-points, further k-points of its own for the field's response): 6 s on 4 vCPUs (AMD EPYC).", "pydefect, finite-size charge corrections, 9 runs: 2 to 3 s each on 4 vCPUs, summing to 19 s.", "Its runs, timed or not, include those on the perfect crystal, and any on an element, but not those behind its hull of competing phases."]}}